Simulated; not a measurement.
{"formula": "Cu2MnSnSe4", "space_group": "I-42m", "property": "effective masses", "method": {"name": "r²SCAN without spin–orbit coupling or phonons, as the bare bands' conductivity masses, averaged over each edge's carriers at 300 K", "program": "The DFT code and BoltzTraP2 26.3.1", "known_error": "We have no test on magnets, whose masses depend strongly on the functional."}, "notes": ["A carrier's mass is the harmonic mean over directions.", "The distance to the next band is the least at one k-point, among the states within 0.1 eV of the edge.", "The masses are averaged over magnetic domains.", "Spin–orbit coupling on its heavy atoms can change the masses markedly.", "The moments are held in their order, which a real crystal may have lost at 300 K. Another order, even of nearly the same energy, can halve or double a heavy mass.", "The remaining notes are on the crystal's structure and ground state.", "The ground state's band edges weren't searched for again with spin–orbit coupling, so its gap with that may be too wide. The ground state's two gaps alone don't show whether spin–orbit coupling has inverted the bands.", "r²SCAN can choose the wrong magnetic order, or give one to a crystal that really has none."], "caution": "Some of these results are doubtful; see the notes after them.", "structure": {"cell": {"a": 5.763, "c": 11.413}, "sites": [["Cu", "4d", 0, 0.5, 0.25], ["Mn", "2a", 0, 0, 0], ["Sn", "2b", 0, 0, 0.5], ["Se", "8i", 0.2468, 0.2468, 0.1362]], "relaxed_in": "r²SCAN", "starting_structure": "a calculated one from the Materials Project"}, "values": {"electron_mass_mₑ": 0.1, "electron_masses_by_direction_mₑ": {"in the ab plane": 0.11, "along c": 0.095}, "electron_density_of_states_mass_mₑ": 0.082, "effective_density_of_conduction_states_at_300_K_per_cm3": 5.9e+17, "distance_to_the_next_conduction_band_of_its_spin_eV": 1.22, "hole_mass_mₑ": 1.0, "hole_masses_by_direction_mₑ": {"in the ab plane": 1.1, "along c": 0.91}, "hole_density_of_states_mass_mₑ": 1.6, "effective_density_of_valence_states_at_300_K_per_cm3": 5.3e+19, "distance_to_the_next_valence_band_of_its_spin_eV": 0.01}, "ground_state": {"method": "r²SCAN", "program": "dft", "energy_above_hull_meV_per_atom": 12, "magnetic_order": "antiferromagnetic"}, "notes_on_the_results": {"notes": ["The gap of these bands, 0.16 eV, is well under HSE06's, 0.86, but HSE06 can overstate the gaps of such compounds, so either may be the nearer.", "The real crystal may be a metal, without these band edges.", "The magnetic cell is twice as large as the crystal's primitive cell. That folds the bands, so the next band can be the same one, brought from another wavevector.", "The remaining notes are on the crystal's structure and ground state.", "Calculated moments can open a gap as narrow as this crystal's in one that is really a metal, as r²SCAN's do in TaSe₂, though a real gap may also be wider."]}, "run_times": {"this_property": ["r²SCAN single point with band energies, 6 runs (16 atoms, 300 k-points, spin-polarised): from 85 s (bands at 74 k-points) to 11 min (bands at 320 k-points) on 16 vCPUs, summing to 26 min.", "BoltzTraP2, band interpolation and Boltzmann transport (16 atoms, 8 bands, 617 irreducible k-points): 28 s on 4 vCPUs (AMD EPYC).", "Together these used 6.8 vCPU-hours."]}}